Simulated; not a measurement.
{"formula": "C24H27NO6", "space_group": "P1", "property": "Bader charges", "method": {"name": "r²SCAN+rVV10, with Bader's analysis of the density", "program": "our DFT code", "known_error": "In our tests on over 100 crystals, our DFT code's and VASP's mean charges of an element differed by 0.01 e in the median, and by about 0.3 e at most, in perchlorates, where our DFT code's match a calculation with all the electrons."}, "notes": ["Sites are numbered by element in the order of the structure's list, and are given only where an element's atoms differ by 0.05 e or more.", "A Bader charge is not an oxidation state: in a salt it's usually smaller, and in an alloy it also counts how the atoms share the space.", "Our own script averages the atoms' charges, and gives any maximum of the density on a bond between two like atoms of a non-metal or metalloid to those atoms.", "The remaining notes are on the crystal's structure and ground state.", "In a crystal of molecules, the gap in r²SCAN+rVV10 was typically 35 to 45% narrower than by G₀W₀ in our tests."], "structure": {"cell": {"a": 4.859, "b": 10.035, "c": 10.587, "alpha": 92.76, "beta": 94.17, "gamma": 96.38}, "sites": [["C", "1a", 0, 0, 0], ["C", "1a", -0.0019, 0.4306, 0.3898], ["C", "1a", 0.0057, 0.2125, 0.479], ["C", "1a", 0.0122, 0.9363, 0.1133], ["C", "1a", 0.015, 0.914, 0.5452], ["C", "1a", 0.0358, 0.4021, 0.2637], ["C", "1a", 0.0457, 0.9803, 0.4201], ["C", "1a", 0.1352, 0.4123, 0.6272], ["C", "1a", 0.1446, 0.356, 0.4913], ["C", "1a", 0.209, 0.1013, 0.9779], ["C", "1a", 0.2235, 0.9061, 0.3321], ["C", "1a", 0.2301, 0.9703, 0.2065], ["C", "1a", 0.3164, 0.7533, 0.907], ["C", "1a", 0.428, 0.1371, 0.0699], ["C", "1a", 0.4368, 0.0722, 0.1827], ["C", "1a", 0.5588, 0.6194, 0.101], ["C", "1a", 0.5969, 0.5887, 0.9758], ["C", "1a", 0.6712, 0.5857, 0.3273], ["C", "1a", 0.705, 0.5573, 0.1979], ["C", "1a", 0.7171, 0.7723, 0.6579], ["C", "1a", 0.7784, 0.4935, 0.9433], ["C", "1a", 0.8132, 0.5237, 0.4204], ["C", "1a", 0.8924, 0.4633, 0.166], ["C", "1a", 0.9243, 0.4338, 0.0358], ["H", "1a", 0.021, 0.1479, 0.8215], ["H", "1a", 0.0667, 0.363, 0.0098], ["H", "1a", 0.1306, 0.8013, 0.3192], ["H", "1a", 0.1781, 0.3308, 0.2379], ["H", "1a", 0.1316, 0.7166, 0.9534], ["H", "1a", 0.2178, 0.5183, 0.6375], ["H", "1a", 0.2587, 0.3582, 0.6934], ["H", "1a", 0.257, 0.7964, 0.8181], ["H", "1a", 0.3716, 0.143, 0.4423], ["H", "1a", 0.3613, 0.3552, 0.4697], ["H", "1a", 0.4308, 0.9069, 0.3797], ["H", "1a", 0.4165, 0.6897, 0.1277], ["H", "1a", 0.4415, 0.8304, 0.9697], ["H", "1a", 0.5141, 0.7152, 0.6392], ["H", "1a", 0.5287, 0.1354, 0.7843], ["H", "1a", 0.589, 0.2162, 0.0523], ["H", "1a", 0.5295, 0.657, 0.3528], ["H", "1a", 0.6084, 0.103, 0.2534], ["H", "1a", 0.6857, 0.1344, 0.6607], ["H", "1a", 0.7122, 0.8498, 0.7329], ["H", "1a", 0.7807, 0.5465, 0.5188], ["H", "1a", 0.8019, 0.4712, 0.8438], ["H", "1a", 0.8297, 0.9726, 0.9283], ["H", "1a", 0.8386, 0.979, 0.3727], ["H", "1a", 0.8483, 0.8576, 0.1296], ["H", "1a", 0.8742, 0.7067, 0.6836], ["H", "1a", 0.9223, 0.4018, 0.655], ["O", "1a", 0.1849, 0.9306, 0.6354], ["O", "1a", 0.2074, 0.167, 0.8686], ["O", "1a", 0.4736, 0.6458, 0.8763], ["O", "1a", 0.7059, 0.1218, 0.7511], ["O", "1a", 0.7566, 0.184, 0.498], ["O", "1a", 0.7748, 0.8349, 0.5417], ["N", "1a", 0.1628, 0.1187, 0.443]], "relaxed_in": "r²SCAN+rVV10", "starting_structure": "a measured one from the Crystallography Open Database"}, "values": {"mean_charges_e": {"C": 0.21, "H": 0.13, "O": -1.22, "N": -1.31}, "charges_of_unlike_sites_e": {"C1": -0.03, "C2": -0.02, "C3": 1.51, "C4": -0.05, "C5": 1.66, "C6": -0.05, "C7": 0.41, "C8": -0.02, "C9": 0.04, "C10": 0.52, "C11": 0.01, "C12": -0.02, "C13": 0.43, "C14": -0.03, "C15": -0.05, "C16": -0.03, "C17": 0.51, "C18": -0.04, "C19": -0.01, "C20": 0.43, "C21": -0.03, "C22": -0.05, "C23": -0.01, "C24": -0.03, "H1": 0.66, "H2": 0.08, "H3": 0.04, "H4": 0.06, "H5": 0.05, "H6": 0.01, "H7": 0.04, "H8": 0.08, "H9": 0.5, "H10": 0.05, "H11": 0.04, "H12": 0.05, "H13": 0.04, "H14": 0.05, "H15": 0.63, "H16": 0.07, "H17": 0.05, "H18": 0.04, "H19": 0.62, "H20": 0.08, "H21": 0.04, "H22": 0.06, "H23": 0.06, "H24": 0.06, "H25": 0.05, "H26": 0.04, "H27": 0.02, "O1": -1.22, "O2": -1.24, "O3": -1.16, "O4": -1.24, "O5": -1.28, "O6": -1.16}, "mean_basin_volumes_Å3": {"C": 9.5, "H": 6.0, "O": 16.9, "N": 13.2}}, "ground_state": {"method": "r²SCAN+rVV10", "program": "our DFT code", "energy_above_hull_meV_per_atom": 159, "magnetic_order": "none"}, "run_times": {"this_property": ["Our DFT code, r²SCAN+rVV10 single point with Bader charges (58 atoms, 84 k-points): 58 s on 16 vCPUs (Intel Xeon)."]}}